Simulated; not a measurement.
{"series": "added Br, on bare 4H-SiC(11-20)", "what_changes": "the coverage", "about": "These values are gathered from the members' own records, and the series may have further members that aren't given here. A pair of members is compared in the methods that have both. The methods disagree on it if two put it in opposite orders, each by more than any stated margin, and it's otherwise too close to tell if one is within that margin. Signs are counted likewise. A percentage is null where the mean size is within the margin. Agreement between methods doesn't show that they're right.", "quantities": [{"quantity": "the mean energy of 1/2 Br₂(g) → Br(surface), in eV", "methods_and_checks": ["r²SCAN+rVV10, on the lowest structures that a search on learned potentials and DFT's relaxations found. A mean or a change counts from the starting surface. RPBE, rev-vdW-DF2 and HSE06 are single points on the r²SCAN+rVV10 structures and lattice, and of those only rev-vdW-DF2 has dispersion. The cell keeps the untreated lattice, so a modified layer can be strained. Energies have no zero-point, thermal or spin–orbit terms, and none is a barrier. Against measurements, r²SCAN+rVV10 overbound atoms on metals by a mean 12% of their bonds (28% for halogens), where RPBE erred by 5%, and its shifts of levels were off by 38%. Both missed our marks. No binding energy was checked on a semiconductor."], "members": [{"member": "1.9 per nm², or 1 for each (1×1) cell of the unreconstructed face", "note": "The added atoms lie on the surface, and break none of its back bonds.", "r²SCAN+rVV10": -1.95, "RPBE": -1.37, "rev-vdW-DF2": -1.83, "HSE06": -1.69}, {"member": "3.7 per nm², or 2 for each (1×1) cell of the unreconstructed face", "note": "The added atoms lie on the surface, and break none of its back bonds.", "r²SCAN+rVV10": -2.0, "RPBE": -1.35, "rev-vdW-DF2": -1.73, "HSE06": -1.64}, {"member": "7.5 per nm², or 4 for each (1×1) cell of the unreconstructed face", "note": "The added atoms lie on the surface, and break none of its back bonds.", "r²SCAN+rVV10": -1.9, "RPBE": -1.13, "rev-vdW-DF2": -1.59, "HSE06": -1.52}, {"member": "11.2 per nm², or 6 for each (1×1) cell of the unreconstructed face", "note": "Back bonds broken in the cell: 14. Added atoms that lie beneath a neighbour: 0. Atoms other than H, N, O, S and halogens that lie over 1.2 Å from the starting places that they best match: 4 C (up to 4.1 Å; 1 lifted by over 1.5 Å, and at most 1.5) and 3 Si (up to 5.7 Å; 2 lifted by over 1.5 Å, and at most 3.5). New bonds among the surface's own atoms: 4 C–Si and 4 C–C.", "r²SCAN+rVV10": -1.49, "RPBE": -1.0, "rev-vdW-DF2": -1.37, "HSE06": -1.22}, {"member": "14.9 per nm², or 8 for each (1×1) cell of the unreconstructed face", "note": "Back bonds broken in the cell: 12. Added atoms that lie beneath a neighbour: 0. Atoms other than H, N, O, S and halogens that lie over 1.2 Å from the starting places that they best match: 4 C (up to 4.7 Å; 2 lifted by over 1.5 Å, and at most 2.5) and 2 Si (up to 5.0 Å; 2 lifted by over 1.5 Å, and at most 4.5). New bonds among the surface's own atoms: 4 C–C.", "r²SCAN+rVV10": -1.32, "RPBE": -0.75, "rev-vdW-DF2": -1.18, "HSE06": -1.04}, {"member": "18.6 per nm², or 10 for each (1×1) cell of the unreconstructed face", "note": "Back bonds broken in the cell: 15. Added atoms that lie beneath a neighbour: 2. Atoms other than H, N, O, S and halogens that lie over 1.2 Å from the starting places that they best match: 5 C (up to 7.1 Å; 4 lifted by over 1.5 Å, and at most 4.6) and 3 Si (up to 7.0 Å; 3 lifted by over 1.5 Å, and at most 6.2). With so many moved, another matching of the atoms could give far fewer broken and new bonds. New bonds among the surface's own atoms: 4 C–C and 2 C–Si.", "r²SCAN+rVV10": -1.11, "RPBE": -0.63, "rev-vdW-DF2": -1.01, "HSE06": -0.86}], "agreement": {"margin": 0.03, "all methods": {"on_each_member's_sign": {"agree": 6, "disagree": 0}, "on_each_pair's_order": {"agree": 14, "disagree": 1}}, "RPBE against r²SCAN+rVV10": {"on_each_member's_sign": {"agree": 6, "disagree": 0}, "on_each_pair's_order": {"agree": 14, "disagree": 0, "too_close_to_tell": 1}, "mean_difference": 0.59, "mean_absolute_difference_as_percent_of_the_mean_size": 36.2, "mean_absolute_difference_in_changes_between_members_as_percent_of_their_mean_size": 28.7}, "rev-vdW-DF2 against r²SCAN+rVV10": {"on_each_member's_sign": {"agree": 6, "disagree": 0}, "on_each_pair's_order": {"agree": 14, "disagree": 1}, "mean_difference": 0.177, "mean_absolute_difference_as_percent_of_the_mean_size": 10.8, "mean_absolute_difference_in_changes_between_members_as_percent_of_their_mean_size": 22.5}, "HSE06 against r²SCAN+rVV10": {"on_each_member's_sign": {"agree": 6, "disagree": 0}, "on_each_pair's_order": {"agree": 14, "disagree": 1}, "mean_difference": 0.3, "mean_absolute_difference_as_percent_of_the_mean_size": 18.4, "mean_absolute_difference_in_changes_between_members_as_percent_of_their_mean_size": 14.2}}}, {"quantity": "the rise of the vacuum level over the slab's inside, in eV", "methods_and_checks": [{"for": ["1.9 per nm², or 1 for each (1×1) cell of the unreconstructed face", "3.7 per nm², or 2 for each (1×1) cell of the unreconstructed face", "7.5 per nm², or 4 for each (1×1) cell of the unreconstructed face"], "about": "r²SCAN+rVV10, on the lowest structures that a search on learned potentials and DFT's relaxations found. A mean or a change counts from the starting surface. RPBE, rev-vdW-DF2 and HSE06 are single points on the r²SCAN+rVV10 structures and lattice, and of those only rev-vdW-DF2 has dispersion. The cell keeps the untreated lattice, so a modified layer can be strained. Energies have no zero-point, thermal or spin–orbit terms, and none is a barrier. Against measurements, r²SCAN+rVV10 overbound atoms on metals by a mean 12% of their bonds (28% for halogens), where RPBE erred by 5%, and its shifts of levels were off by 38%. Both missed our marks. No binding energy was checked on a semiconductor."}, {"for": ["11.2 per nm², or 6 for each (1×1) cell of the unreconstructed face", "14.9 per nm², or 8 for each (1×1) cell of the unreconstructed face", "18.6 per nm², or 10 for each (1×1) cell of the unreconstructed face"], "about": "r²SCAN+rVV10, on the lowest structures that a search on learned potentials and DFT's relaxations found. A mean or a change counts from the starting surface. RPBE, rev-vdW-DF2 and HSE06 are single points on the r²SCAN+rVV10 structures and lattice, and of those only rev-vdW-DF2 has dispersion. The cell keeps the untreated lattice, so a modified layer can be strained. Energies have no zero-point, thermal or spin–orbit terms, and none is a barrier. Against measurements, r²SCAN+rVV10 overbound atoms on metals by a mean 12% of their bonds (28% for halogens), where RPBE erred by 5%, and its shifts of levels were off by 38%. Both missed our marks. No binding energy was checked on a semiconductor. A rebuilt layer's shift of levels depends on the structure that its search ended in, which all the methods share. In 76 such layers a second search moved it by a mean 22% (0.24 eV) in r²SCAN+rVV10, and by up to 2 eV, with a change of sign. It moved 78 plain overlayers' shifts by a mean 4%, and seven of those by 0.05 to 0.5 eV."}], "members": [{"member": "1.9 per nm², or 1 for each (1×1) cell of the unreconstructed face", "r²SCAN+rVV10": 0.04, "RPBE": 0.04, "rev-vdW-DF2": 0.01, "HSE06": 0.07}, {"member": "3.7 per nm², or 2 for each (1×1) cell of the unreconstructed face", "r²SCAN+rVV10": 0.4, "RPBE": 0.47, "rev-vdW-DF2": 0.4, "HSE06": 0.42}, {"member": "7.5 per nm², or 4 for each (1×1) cell of the unreconstructed face", "r²SCAN+rVV10": 0.38, "RPBE": 0.4, "rev-vdW-DF2": 0.33, "HSE06": 0.45}, {"member": "11.2 per nm², or 6 for each (1×1) cell of the unreconstructed face", "r²SCAN+rVV10": 0.25, "RPBE": 0.25, "rev-vdW-DF2": 0.17, "HSE06": 0.3}, {"member": "14.9 per nm², or 8 for each (1×1) cell of the unreconstructed face", "r²SCAN+rVV10": 0.58, "RPBE": 0.51, "rev-vdW-DF2": 0.43, "HSE06": 0.66}, {"member": "18.6 per nm², or 10 for each (1×1) cell of the unreconstructed face", "r²SCAN+rVV10": -0.36, "RPBE": -0.35, "rev-vdW-DF2": -0.42, "HSE06": -0.3}], "agreement": {"margin": 0.03, "all methods": {"on_each_member's_sign": {"agree": 5, "disagree": 0, "too_close_to_tell": 1}, "on_each_pair's_order": {"agree": 13, "disagree": 0, "too_close_to_tell": 2}}, "RPBE against r²SCAN+rVV10": {"on_each_member's_sign": {"agree": 6, "disagree": 0}, "on_each_pair's_order": {"agree": 14, "disagree": 0, "too_close_to_tell": 1}, "mean_difference": 0.005, "mean_absolute_difference_as_percent_of_the_mean_size": 8.5, "mean_absolute_difference_in_changes_between_members_as_percent_of_their_mean_size": 13.0}, "rev-vdW-DF2 against r²SCAN+rVV10": {"on_each_member's_sign": {"agree": 5, "disagree": 0, "too_close_to_tell": 1}, "on_each_pair's_order": {"agree": 13, "disagree": 0, "too_close_to_tell": 2}, "mean_difference": -0.0617, "mean_absolute_difference_as_percent_of_the_mean_size": 18.4, "mean_absolute_difference_in_changes_between_members_as_percent_of_their_mean_size": 15.4}, "HSE06 against r²SCAN+rVV10": {"on_each_member's_sign": {"agree": 6, "disagree": 0}, "on_each_pair's_order": {"agree": 14, "disagree": 0, "too_close_to_tell": 1}, "mean_difference": 0.0517, "mean_absolute_difference_as_percent_of_the_mean_size": 15.4, "mean_absolute_difference_in_changes_between_members_as_percent_of_their_mean_size": 7.3}}}, {"quantity": "the energy to take off SiBr(g), in eV", "methods_and_checks": ["r²SCAN+rVV10. Each value is one local removal from the lowest structure that a search found, with ligands from within 5 Å. What stays behind was only relaxed, so a value is an upper bound, and can jump by several eV between members with the atom that was within reach and how well its hole heals. All the methods share those structures, so their agreement doesn't make such a jump a trend in etching. None has been checked against a measurement. RPBE, rev-vdW-DF2 and HSE06 are single points on the r²SCAN+rVV10 structures and lattice, and of those only rev-vdW-DF2 has dispersion. The cell keeps the untreated lattice, so a modified layer can be strained. Energies have no zero-point, thermal or spin–orbit terms, and none is a barrier."], "members": [{"member": "1.9 per nm², or 1 for each (1×1) cell of the unreconstructed face", "note": "Bonds cut: 3 C–Si and 1 C–Br. It had none of its 1 ligand, and took 1 from other atoms.", "r²SCAN+rVV10": 5.32, "RPBE": 3.66, "rev-vdW-DF2": 4.79, "HSE06": 4.94}, {"member": "3.7 per nm², or 2 for each (1×1) cell of the unreconstructed face", "note": "Bonds cut: 3 C–Si and 1 Si–Br. It had none of its 1 ligand, and took 1 from other atoms.", "r²SCAN+rVV10": 5.07, "RPBE": 3.14, "rev-vdW-DF2": 4.07, "HSE06": 4.37}, {"member": "7.5 per nm², or 4 for each (1×1) cell of the unreconstructed face", "note": "Bonds cut: 3 C–Si. It had 1 of its 1 ligand already.", "r²SCAN+rVV10": 4.49, "RPBE": 1.95, "rev-vdW-DF2": 3.06, "HSE06": 3.47}], "agreement": {"margin": 0.03, "all methods": {"on_each_member's_sign": {"agree": 3, "disagree": 0}, "on_each_pair's_order": {"agree": 3, "disagree": 0}}, "RPBE against r²SCAN+rVV10": {"on_each_member's_sign": {"agree": 3, "disagree": 0}, "on_each_pair's_order": {"agree": 3, "disagree": 0}, "mean_difference": -2.04, "mean_absolute_difference_as_percent_of_the_mean_size": 41.2, "mean_absolute_difference_in_changes_between_members_as_percent_of_their_mean_size": 106.0}, "rev-vdW-DF2 against r²SCAN+rVV10": {"on_each_member's_sign": {"agree": 3, "disagree": 0}, "on_each_pair's_order": {"agree": 3, "disagree": 0}, "mean_difference": -0.987, "mean_absolute_difference_as_percent_of_the_mean_size": 19.9, "mean_absolute_difference_in_changes_between_members_as_percent_of_their_mean_size": 108.4}, "HSE06 against r²SCAN+rVV10": {"on_each_member's_sign": {"agree": 3, "disagree": 0}, "on_each_pair's_order": {"agree": 3, "disagree": 0}, "mean_difference": -0.7, "mean_absolute_difference_as_percent_of_the_mean_size": 14.1, "mean_absolute_difference_in_changes_between_members_as_percent_of_their_mean_size": 77.1}}}, {"quantity": "the energy to take off SiBr₄(g), in eV", "methods_and_checks": ["r²SCAN+rVV10. Each value is one local removal from the lowest structure that a search found, with ligands from within 5 Å. What stays behind was only relaxed, so a value is an upper bound, and can jump by several eV between members with the atom that was within reach and how well its hole heals. All the methods share those structures, so their agreement doesn't make such a jump a trend in etching. None has been checked against a measurement. RPBE, rev-vdW-DF2 and HSE06 are single points on the r²SCAN+rVV10 structures and lattice, and of those only rev-vdW-DF2 has dispersion. The cell keeps the untreated lattice, so a modified layer can be strained. Energies have no zero-point, thermal or spin–orbit terms, and none is a barrier."], "members": [{"member": "7.5 per nm², or 4 for each (1×1) cell of the unreconstructed face", "note": "Bonds cut: 3 C–Si and 3 Si–Br. It had 1 of its 4 ligands, and took 3 from other atoms.", "r²SCAN+rVV10": 3.91, "RPBE": 0.16, "rev-vdW-DF2": 2.38, "HSE06": 2.31}, {"member": "11.2 per nm², or 6 for each (1×1) cell of the unreconstructed face", "note": "Bonds cut: 1 C–Si and 1 Si–Br. It had 3 of its 4 ligands, and took 1 from other atoms.", "r²SCAN+rVV10": 1.75, "RPBE": -0.4, "rev-vdW-DF2": 1.61, "HSE06": 0.59}, {"member": "14.9 per nm², or 8 for each (1×1) cell of the unreconstructed face", "note": "Bonds cut: 1 C–Si and 1 Si–Br. It had 3 of its 4 ligands, and took 1 from other atoms.", "r²SCAN+rVV10": 0.13, "RPBE": -1.9, "rev-vdW-DF2": 0.07, "HSE06": -0.97}, {"member": "18.6 per nm², or 10 for each (1×1) cell of the unreconstructed face", "note": "Bonds cut: 1 C–Si and 1 C–Br. It had 3 of its 4 ligands, and took 1 from other atoms.", "r²SCAN+rVV10": -0.29, "RPBE": -2.09, "rev-vdW-DF2": -0.17, "HSE06": -1.39}], "agreement": {"margin": 0.03, "all methods": {"on_each_member's_sign": {"agree": 2, "disagree": 2}, "on_each_pair's_order": {"agree": 6, "disagree": 0}}, "RPBE against r²SCAN+rVV10": {"on_each_member's_sign": {"agree": 2, "disagree": 2}, "on_each_pair's_order": {"agree": 6, "disagree": 0}, "mean_difference": -2.43, "mean_absolute_difference_as_percent_of_the_mean_size": 160.0, "mean_absolute_difference_in_changes_between_members_as_percent_of_their_mean_size": 42.0}, "rev-vdW-DF2 against r²SCAN+rVV10": {"on_each_member's_sign": {"agree": 4, "disagree": 0}, "on_each_pair's_order": {"agree": 6, "disagree": 0}, "mean_difference": -0.403, "mean_absolute_difference_as_percent_of_the_mean_size": 30.4, "mean_absolute_difference_in_changes_between_members_as_percent_of_their_mean_size": 35.4}, "HSE06 against r²SCAN+rVV10": {"on_each_member's_sign": {"agree": 3, "disagree": 1}, "on_each_pair's_order": {"agree": 6, "disagree": 0}, "mean_difference": -1.24, "mean_absolute_difference_as_percent_of_the_mean_size": 81.6, "mean_absolute_difference_in_changes_between_members_as_percent_of_their_mean_size": 11.0}}}, {"quantity": "the energy to take off CBr₄(g), in eV", "methods_and_checks": ["r²SCAN+rVV10. Each value is one local removal from the lowest structure that a search found, with ligands from within 5 Å. What stays behind was only relaxed, so a value is an upper bound, and can jump by several eV between members with the atom that was within reach and how well its hole heals. All the methods share those structures, so their agreement doesn't make such a jump a trend in etching. None has been checked against a measurement. RPBE, rev-vdW-DF2 and HSE06 are single points on the r²SCAN+rVV10 structures and lattice, and of those only rev-vdW-DF2 has dispersion. The cell keeps the untreated lattice, so a modified layer can be strained. Energies have no zero-point, thermal or spin–orbit terms, and none is a barrier."], "members": [{"member": "7.5 per nm², or 4 for each (1×1) cell of the unreconstructed face", "note": "Bonds cut: 3 C–Si and 4 Si–Br. It had none of its 4 ligands, and took 4 from other atoms.", "r²SCAN+rVV10": 8.51, "RPBE": 4.8, "rev-vdW-DF2": 6.89, "HSE06": 7.01}, {"member": "11.2 per nm², or 6 for each (1×1) cell of the unreconstructed face", "note": "Bonds cut: 2 C–Si, 1 C–C and 4 Si–Br. It had none of its 4 ligands, and took 4 from other atoms.", "r²SCAN+rVV10": 7.43, "RPBE": 4.91, "rev-vdW-DF2": 6.63, "HSE06": 6.31}, {"member": "14.9 per nm², or 8 for each (1×1) cell of the unreconstructed face", "note": "Bonds cut: 1 C–Si, 1 C–C and 5 Si–Br. It had none of its 4 ligands, and took 4 from other atoms.", "r²SCAN+rVV10": 5.76, "RPBE": 2.49, "rev-vdW-DF2": 4.89, "HSE06": 4.51}, {"member": "18.6 per nm², or 10 for each (1×1) cell of the unreconstructed face", "note": "Bonds cut: 1 C–Si, 1 C–C and 3 Si–Br. It had 1 of its 4 ligands, and took 3 from other atoms.", "r²SCAN+rVV10": 5.93, "RPBE": 3.48, "rev-vdW-DF2": 5.24, "HSE06": 4.74}], "agreement": {"margin": 0.03, "all methods": {"on_each_member's_sign": {"agree": 4, "disagree": 0}, "on_each_pair's_order": {"agree": 5, "disagree": 1}}, "RPBE against r²SCAN+rVV10": {"on_each_member's_sign": {"agree": 4, "disagree": 0}, "on_each_pair's_order": {"agree": 5, "disagree": 1}, "mean_difference": -2.99, "mean_absolute_difference_as_percent_of_the_mean_size": 43.3, "mean_absolute_difference_in_changes_between_members_as_percent_of_their_mean_size": 46.5}, "rev-vdW-DF2 against r²SCAN+rVV10": {"on_each_member's_sign": {"agree": 4, "disagree": 0}, "on_each_pair's_order": {"agree": 6, "disagree": 0}, "mean_difference": -0.995, "mean_absolute_difference_as_percent_of_the_mean_size": 14.4, "mean_absolute_difference_in_changes_between_members_as_percent_of_their_mean_size": 29.3}, "HSE06 against r²SCAN+rVV10": {"on_each_member's_sign": {"agree": 4, "disagree": 0}, "on_each_pair's_order": {"agree": 6, "disagree": 0}, "mean_difference": -1.26, "mean_absolute_difference_as_percent_of_the_mean_size": 18.3, "mean_absolute_difference_in_changes_between_members_as_percent_of_their_mean_size": 12.3}}}, {"quantity": "the energy to take off SiBr₃(g), in eV", "methods_and_checks": ["r²SCAN+rVV10. Each value is one local removal from the lowest structure that a search found, with ligands from within 5 Å. What stays behind was only relaxed, so a value is an upper bound, and can jump by several eV between members with the atom that was within reach and how well its hole heals. All the methods share those structures, so their agreement doesn't make such a jump a trend in etching. None has been checked against a measurement. RPBE, rev-vdW-DF2 and HSE06 are single points on the r²SCAN+rVV10 structures and lattice, and of those only rev-vdW-DF2 has dispersion. The cell keeps the untreated lattice, so a modified layer can be strained. Energies have no zero-point, thermal or spin–orbit terms, and none is a barrier."], "members": [{"member": "11.2 per nm², or 6 for each (1×1) cell of the unreconstructed face", "note": "Bonds cut: 1 C–Si. It had 3 of its 3 ligands already.", "r²SCAN+rVV10": 3.01, "RPBE": 1.59, "rev-vdW-DF2": 2.96, "HSE06": 2.26}, {"member": "14.9 per nm², or 8 for each (1×1) cell of the unreconstructed face", "note": "Bonds cut: 1 C–Si. It had 3 of its 3 ligands already. With the rest in its lowest known form it would be 3.34 eV in r²SCAN+rVV10.", "r²SCAN+rVV10": 4.36, "RPBE": 2.88, "rev-vdW-DF2": 4.16, "HSE06": 3.83}, {"member": "18.6 per nm², or 10 for each (1×1) cell of the unreconstructed face", "note": "Bonds cut: 1 C–Si. It had 3 of its 3 ligands already. With the rest in its lowest known form it would be 1.97 eV in r²SCAN+rVV10.", "r²SCAN+rVV10": 2.72, "RPBE": 1.03, "rev-vdW-DF2": 2.73, "HSE06": 1.95}], "agreement": {"margin": 0.03, "all methods": {"on_each_member's_sign": {"agree": 3, "disagree": 0}, "on_each_pair's_order": {"agree": 3, "disagree": 0}}, "RPBE against r²SCAN+rVV10": {"on_each_member's_sign": {"agree": 3, "disagree": 0}, "on_each_pair's_order": {"agree": 3, "disagree": 0}, "mean_difference": -1.53, "mean_absolute_difference_as_percent_of_the_mean_size": 45.5, "mean_absolute_difference_in_changes_between_members_as_percent_of_their_mean_size": 16.5}, "rev-vdW-DF2 against r²SCAN+rVV10": {"on_each_member's_sign": {"agree": 3, "disagree": 0}, "on_each_pair's_order": {"agree": 3, "disagree": 0}, "mean_difference": -0.08, "mean_absolute_difference_as_percent_of_the_mean_size": 2.6, "mean_absolute_difference_in_changes_between_members_as_percent_of_their_mean_size": 12.8}, "HSE06 against r²SCAN+rVV10": {"on_each_member's_sign": {"agree": 3, "disagree": 0}, "on_each_pair's_order": {"agree": 3, "disagree": 0}, "mean_difference": -0.683, "mean_absolute_difference_as_percent_of_the_mean_size": 20.3, "mean_absolute_difference_in_changes_between_members_as_percent_of_their_mean_size": 14.6}}}]}